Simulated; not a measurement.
{"material": "amorphous Si₆₈Al₁₉Zr₁₃ oxide", "family": "optical oxide films and glasses", "design": {"base": "Si", "second": "Al", "second_percent": 19, "third": "Zr", "third_percent": 13, "fourth": null, "fourth_percent": 0}, "nominal_atomic_percent": {"Al": 6.54, "O": 65.58, "Si": 23.41, "Zr": 4.48}, "method": "The learned potential PET-MAD-S 1.6 cooled 6 melts of about 99 atoms (starting temperature 3600 to 4500 K) at 79 to 98 K/ps, with its pressure corrected to DFT's, to 45% of their starting temperature, and then to 300 K in a few ps. r²SCAN+rVV10 then relaxed each glass's atoms and volume at 0 K. Springs kept the hot anions from pairing. So fast a quench leaves more disorder than a real glass has, and the composition may really crystallise or unmix. VASP then calculated the cells in r²SCAN+rVV10 at one k-point, without spin. A cell counts as relaxed if no force is over 0.15 eV/Å. A learned potential proposes how the ions follow a strain or a field, and directions in which it slides are pinned. That can leave one cell's modulus a fifth too high. The moduli are Voigt's averages, an upper bound. Neighbours are counted within 1.32 times the cation's usual distance to its three nearest anions, and their means are over the cations. The mean bond length averages each kind of bond's median. The formation energy is from the elements' crystals and molecules, whose runs had their own cutoff and k-meshes, with no correction. The electrons' responses are plain r²SCAN's. The spectrum is of independent electrons on a finer mesh, with the empty bands raised by HSE06's shift. Tauc's line is fitted where α is 30,000 to 200,000 per cm, and no gap is given where it ends well below the cells' lowest transitions. The index is at 633 nm, from ε∞ in a finite field, with that spectrum's dispersion.", "check_against_measurements": {"summary": "Against measurements on dense films and bulk glasses of oxides and oxynitrides, this method's mean error, and its root-mean-square error in a change, were: density 1% low and 5% (45 cases); Young's modulus 18% low and 21% (29 cases); index 1% high and 3% (34 cases); dielectric constant κ 3% low and 37% (76 cases); Tauc gap 13% low and 23% (31 cases, and 1 with no value). Over amorphous materials of all sorts, they were 1% high and 2% for 50 bond lengths, and 1% high and 13% for 53 coordination numbers. No formation energy or thermal conductivity was compared.", "properties": {"density": {"bar": "met", "least_change_taken_as_resolved": "12%"}, "Young's modulus": {"bar": "missed, with an error in a change of 21% (23% among films), against a bar of 11% and 64% for predicting no change", "least_change_taken_as_resolved": "26%"}, "refractive index": {"bar": "missed, with an error in a change of 4.1% among films, against a bar of 3.5% and 19% for predicting no change", "least_change_taken_as_resolved": "7%"}, "dielectric constant κ": {"bar": "missed, with an error in a change of 37% (45% among films), against a bar of 15% and 90% for predicting no change", "least_change_taken_as_resolved": "57%"}, "Tauc gap": {"bar": "missed, with an error in a change of 23%, against a bar of 9% and 39% for predicting no change", "least_change_taken_as_resolved": "26%"}, "mean bond length": {"bar": "missed, with an error in a change of 2.7% among films, against a bar of 2% and 22% for predicting no change", "least_change_taken_as_resolved": "4%"}, "mean coordination number": {"bar": "missed, with an error in a change of 13% (15% among films), against a bar of 10% and 69% for predicting no change", "least_change_taken_as_resolved": "17%"}}}, "density_g_per_cm3": {"mean": 2.69, "standard_error": 0.088, "cells": 6}, "youngs_modulus_gpa": {"mean": 70.11, "standard_error": 7.096, "cells": 6}, "refractive_index": {"mean": 1.548, "standard_error": 0.012, "cells": 4}, "static_dielectric_constant": {"mean": 5.32, "standard_error": 0.321, "cells": 4}, "tauc_gap_ev": {"mean": 6.07, "standard_error": 0.301, "cells": 4}, "mean_coordination": {"mean": 4.191, "standard_error": 0.045, "cells": 6}, "mean_bond_length_angstrom": {"mean": 1.718, "standard_error": 0.008, "cells": 6}, "formation_energy_ev_per_atom": {"mean": -3.053, "standard_error": 0.007, "cells": 6}, "reuss_lower_bound_on_youngs_modulus_gpa": 62.143, "neighbours": {"Al": {"O": {"number": 4.079, "median_distance_angstrom": 1.762}}, "O": {"Al": {"number": 0.398, "median_distance_angstrom": 1.762}, "Si": {"number": 1.432, "median_distance_angstrom": 1.621}, "Zr": {"number": 0.368, "median_distance_angstrom": 2.044}}, "Si": {"O": {"number": 4.007, "median_distance_angstrom": 1.621}}, "Zr": {"O": {"number": 5.296, "median_distance_angstrom": 2.044}}}, "spectrum": {"note": "Near and below the gap it includes the defect states that so fast a quench leaves.", "photon_energy_ev": [5.1, 5.6, 6.1, 6.6, 7.1, 7.6, 8.1, 8.6, 9.1], "epsilon_2": [0.001, 0.002, 0.03, 0.155, 0.451, 0.898, 0.884, 1.141, 1.189]}, "notes_on_the_results": {"remarks": ["HSE06's highest filled and lowest empty levels at Γ, which may be a defect's, lie 6.27, 5.78, 5.18, 5.16 eV apart in the cells. It puts the six levels on each side of the gap 1.23 eV further apart, on average, than r²SCAN does.", "Tauc's line is fitted to the cells' mean r²SCAN spectrum of independent electrons, raised by that much, where α is 30,000 to 200,000 cm⁻¹. α first reaches 10,000 cm⁻¹ at 6.20 eV and 100,000 cm⁻¹ at 7.20 eV.", "The cells' own indices are 1.533, 1.581, 1.526, 1.554, and those cells' mean density is 2.573 g/cm³."]}, "run_times": ["melt and quench on the learned potential PET-MAD-S 1.6 (with VASP's single points, to correct its pressure), 6 runs (96 to 102 atoms): 2,820 to 7,006 s each on 4 vCPUs (AMD EPYC, Intel Xeon).", "r²SCAN+rVV10 relaxation in VASP, 6 runs (96 to 102 atoms): 226 to 491 s each on 16 vCPUs (AMD EPYC, Intel Xeon).", "r²SCAN response to a field in VASP, 4 runs (96 to 102 atoms): 894 to 1,378 s each on 16 vCPUs (Intel Xeon).", "r²SCAN response to a field in VASP (again, by damped steps, as the Born charges had missed their sum rule), 2 runs (99 to 102 atoms): 1,984 to 2,295 s each on 16 vCPUs (AMD EPYC).", "r²SCAN+rVV10 force constants in VASP, 4 runs (96 to 102 atoms): 463 to 914 s each on 16 vCPUs (AMD EPYC, Intel Xeon).", "r²SCAN+rVV10 elastic constants in VASP, 6 runs (96 to 102 atoms): 590 to 1,247 s each on 16 vCPUs (AMD EPYC, Intel Xeon).", "HSE06 levels in VASP, 4 runs (96 to 102 atoms): 121 to 173 s each on 16 vCPUs (AMD EPYC, Intel Xeon).", "r²SCAN optical spectrum in VASP, 4 runs (96 to 102 atoms): 507 to 1,049 s each on 16 vCPUs (AMD EPYC)."]}